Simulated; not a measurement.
{"fragment": "Al(CH2CHCH2)Cl2", "formula": "AlC3H5Cl2", "face": "CoAl(110)", "about": "Part of a network of reactions for the thermal atomic layer deposition of CoAl on itself. The slab was cut from the crystal at rev-vdW-DF2's lattice (a = 2.839 Å), and is 6.2 Å thick, with its lowest 50% of atoms held and Al and Co outermost. It's the face that NiAl and RhAl have lowest in rev-vdW-DF2, and its surface energy is 5% above that of CoAl's own lowest, (210), at the middle of the film's range of chemical potentials. In rev-vdW-DF2's tests of this slab with Cl, CO and an adatom, a finer k-mesh than the energies' moved an energy of adsorption by up to 0.02 eV (0.8%), a wider cell (where the site was the same) by 0.006 eV (0.3%), and more held layers by 0.04 eV (1.9%), where the percentages are of those energies' mean size. The clean slab has no moment in rev-vdW-DF2, but r²SCAN+rVV10 has a magnetic state that is 41 meV an atom lower, which isn't used.", "method": "Plane-wave PAW DFT. rev-vdW-DF2 made the structures and vibrations, from starts that learned potentials proposed, and r²SCAN+rVV10, optB88-vdW and RPBE are single points on those structures. optB88-vdW is close kin to rev-vdW-DF2, so their agreement shows little, and RPBE has no dispersion, so it binds large fragments too weakly. A star marks what is adsorbed. Each fragment is alone in its cell on a clean face, where a film that grows is crowded and rough. Energies are electronic, with no zero-point energy unless they say so. The slab is Al32Co32, with its lowest 32 atoms held, in a cell of 0.91 nm² by 22.5 Å, with a dipole correction. Its k-mesh is 2×2 shifted for structures and 3×3 shifted for energies, which are extrapolated from a Gaussian smearing of 0.2 eV. Each energy had a search for lower electronic states. rev-vdW-DF2's also tested for a magnet, and the other methods have spin only where it found one. Free molecules and solids were relaxed in rev-vdW-DF2 too, in cells and meshes of their own, and each method has one cutoff for them and the slab. Atoms count as bonded within 1.22 times the sum of their covalent radii plus 0.1 Å, and hollows of different stacking aren't told apart. Wavenumbers are with the slab held still, so by the reduced mass the stretch of a bond to one of its atoms is too low, by up to about half where that atom is much the lighter.", "search": "The learned potential PET-MAD relaxed 112 starts, which were made by docking it at random sites. It then tried 96 changes to the lowest. Another learned potential relaxed 144 more starts. DFT relaxed 6 of the proposed structures. Its state came from none of those searches' starts, but from a second search or a saddle's descent.", "known_errors": ["Against 9 binding energies of H, O and small molecules on Ru, Rh and Ir, derived from measurements, the mean absolute error was 0.33 eV (29% of the mean size) in rev-vdW-DF2, 0.49 (43%) in r²SCAN+rVV10, 0.33 (29%) in optB88-vdW and 0.29 (25%) in RPBE. In rev-vdW-DF2, all of them were too strong. RPBE's error is mostly that of NH₃ and two alkanes, which it binds too weakly or not at all. In rev-vdW-DF2, 7 differences between them of over 0.2 eV (0.61 on average) were 25% off, and 100% had the right sign. So rev-vdW-DF2 missed our pass mark (0.2 eV and 25%, with differences under 50% off and 85% right in sign). Trends between faces are barely tested. No measured case had a halogen, a precursor or a large ligand, or was on Mo or a compound.", "In all 26 whole reactions that were checked against tabulated enthalpies (of metal halides, carbonyls and RuO₄), all four methods put the way from the gaseous precursor to the film too far uphill, by a mean 1.6 to 1.9 eV a molecule (47% to 57% of the mean size). Their spread doesn't show this error, and how it's shared among the steps is unknown.", "A random 75 early fragments were searched again, about three times as hard and from another seed. In rev-vdW-DF2 that found a state over 0.1 eV lower (3% of a mean formation energy) in 6 of them, by at most 0.8 eV. The larger ones among them had had about 50 to 65 starts on PET-MAD, where later ones have 112."], "first_starts_that_became_something_else_on_PET-MAD": {"Al(CH2CHCH2)Cl* + Cl*": 58, "Al(CH2CHCH2)* + 2 Cl*": 3, "Al(CH2CCH2)Cl2* + H*": 1, "Al(CH2CHCH)Cl2* + H*": 1, "others": 1}, "adsorption_energy_eV": {"reaction": "Al(CH2CHCH2)Cl2(g) → Al(CH2CHCH2)Cl2*", "rev-vdW-DF2": -2.99, "r²SCAN+rVV10": -3.3, "optB88-vdW": -2.84, "RPBE": -1.5, "range": "1.80 eV, 68% of their mean size (0.46 eV without RPBE)", "signs": "agree"}, "formation_energy_eV": {"reaction": "Al(solid) + 3 CH4(g) + 2 HCl(g) → Al(CH2CHCH2)Cl2* + 4.5 H2(g)", "rev-vdW-DF2": -1.74, "r²SCAN+rVV10": -1.75, "optB88-vdW": -1.88, "RPBE": 0.15, "range": "2.03 eV, 147% of their mean size (0.14 eV without RPBE)", "signs": "differ, but only by RPBE's"}, "desorption": {"about": "Whole, by detailed balance with an ideal gas, assuming that every collision sticks with no barrier, on 15 sites a nm². It may react sooner. The adsorbate's atoms vibrate harmonically on a rigid slab, with imaginary modes and those under 50 cm⁻¹ raised to that, which understates the entropy of what is loosely bound.", "°C": [200, 300, 400], "rev-vdW-DF2_zero_point_change_on_adsorbing_eV": 0.02, "free_energy_of_adsorption_at_10_Pa_eV": {"rev-vdW-DF2": [-1.51, -1.21, -0.91], "r²SCAN+rVV10": [-1.82, -1.52, -1.22], "optB88-vdW": [-1.36, -1.06, -0.76], "RPBE": [-0.02, 0.28, 0.58]}, "log10_rate_constant_per_s": {"rev-vdW-DF2": [-12.3, -6.9, -3.1], "r²SCAN+rVV10": [-15.5, -9.5, -5.4], "optB88-vdW": [-10.7, -5.5, -1.9], "RPBE": [3.6, 6.3, 8.1], "range": [19.1, 15.8, 13.5], "range_without_RPBE": [4.8, 4.0, 3.5]}}, "in_rev-vdW-DF2": {"bonded": "Al to 2 Al and 2 Co; C to 1 Co (×3)", "bonds_to_the_slab_Å": {"Al1–Co(s)": [2.34, 2.58], "Al1–Al(s)": [2.81, 2.88], "C2–Co(s)": [2.06], "C5–Co(s)": [2.11], "C7–Co(s)": [2.1]}, "own_bonds_Å": {"C2–C5": 1.43, "Al1–C7": 2.49, "C5–C7": 1.48, "Al1–Cl10": 2.19, "Al1–Cl11": 2.16}, "bader_charge_e": -0.2, "bader_charges_e": {"Al1": 2.02, "C2": -0.2, "C5": -0.17, "C7": -0.31, "Cl10": -0.81, "Cl11": -0.81}, "work_function_eV": {"clean": 5.0, "with_it": 5.32}, "d_band_centre_of_the_bonded_atoms_when_clean_eV": -0.72, "largest_move_of_a_slab_atom_Å": 0.26, "wavenumbers_cm-1": "20 59 68 82 108 117 125 152 177 222 311 372 421 437 480 491 674 748 900 906 949 1018 1126 1150 1213 1332 1393 1429 2856 2937 2954 2968 3054", "poses_and_their_eV_above_it_on_the_structures_mesh": [["Al to 2 Al and 2 Co; C to 1 Co (×3)", 0.0], ["Al to 2 Al and 1 Co; C to 1 Al and 2 Co; C to 1 Co; Cl to 1 Co", 0.17], ["Al to 2 Al and 2 Co; C to 1 Co; C to 1 Al and 2 Co; H to 1 Co; C to 1 Al; Cl to 1 Co", 0.2], ["Al to 2 Al and 2 Co; C to 1 Co; C to 1 Al and 2 Co; H to 1 Co; C to 1 Al; Cl to 1 Co", 0.23], ["Al to 2 Al and 1 Co; C to 1 Co; C to 1 Al and 2 Co; H to 1 Co; Cl to 1 Al and 1 Co", 0.4]], "structure_Å": "Al1 0.00 0.00 1.91; C2 3.24 3.86 1.96; H3 4.02 3.20 2.33; H4 3.34 4.89 2.33; C5 1.91 3.32 1.89; H6 1.09 3.98 2.21; C7 1.64 1.87 2.04; H8 0.89 1.76 2.85; H9 2.54 1.32 2.36; Cl10 -1.61 1.03 2.98; Cl11 1.21 -1.17 3.26; Al(s) -1.44 1.48 -0.01; Al(s) 1.91 -0.91 -0.05; Co(s) 1.08 1.44 0.06; Co(s) -0.57 -0.86 -0.19; Co(s) 2.69 3.77 -0.02"}, "doubts": ["Some of these results are doubtful; see the notes after them."], "notes_on_the_results": {"doubts": ["In DFT 1 of its 6 starts didn't stay whole, and the lowest of those became AlCl2* + CH2CHCH2*, so this minimum may be a high and short-lived one, whose energy is no guide to how strongly the face binds it."]}, "run_times": ["a search for a fragment's poses with the learned potential PET-MAD (75 atoms): 762 s on 16 vCPUs (AMD EPYC).", "relaxations with a learned potential, and not DFT (75 atoms): 20 s on one shared H100.", "rev-vdW-DF2 relaxation of a slab, 7 runs (64 to 75 atoms): 17 to 347 s each on 16 vCPUs (AMD EPYC, Intel Xeon).", "rev-vdW-DF2 single point on a slab, with a search for lower electronic states, 3 runs (64 to 75 atoms): 11 to 239 s each on 16 vCPUs (AMD EPYC).", "r²SCAN+rVV10 single point on a slab, with a search for lower electronic states, 2 runs (64 to 75 atoms): 62 to 135 s each on 16 vCPUs (AMD EPYC, Intel Xeon).", "optB88-vdW single point on a slab, with a search for lower electronic states, 2 runs (64 to 75 atoms): 23 to 42 s each on 16 vCPUs (AMD EPYC).", "RPBE single point on a slab, with a search for lower electronic states, 2 runs (64 to 75 atoms): 15 to 34 s each on 16 vCPUs (AMD EPYC).", "rev-vdW-DF2 force constants of an adsorbate by finite differences in the DFT code, 2 runs (75 atoms): 382 to 418 s each on 16 vCPUs (AMD EPYC)."]}